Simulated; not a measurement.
{"formula": "Fe2Al", "space_group": "C2/m", "property": "orbital make-up of the electronic states", "method": {"name": "r²SCAN, with Löwdin's projections of the states", "program": "our DFT code", "known_error": "In our tests on 61 crystals, our DFT code and VASP agreed within 0.05 eV on a centre and 1 point on a share nine times in ten, but another choice of orbitals often changes a share by 10 to 60% of itself, and typically moves a centre by 0.1 eV, or by 0.3 for an early metal's d and 0.7 for a metal's p."}, "notes": ["Our DFT code projects the states on free atoms' orbitals, made orthogonal by Löwdin's method, and our own script averages over energy, so counts and shares are approximate.", "A shell's centre is the mean energy of the middle 80% of its filled states, over all its element's atoms, and its marks are the means around their 10% and 90% points. Its count includes its share of the bonds, so a formally empty shell has one too.", "Energies are from the Fermi level, and states are counted down to −12 eV, or −17 for Al 3p. A shell may have gaps between its marks, so its centre is a mean and needn't be a level. Weight in a distant band can pull a mark far out, and the centre too.", "Densities of states are of both spins, and are converged to about 5%, except beside narrow peaks and in dips. Those at the Fermi level are averaged over about 0.1 eV, so beside a steep edge they take in its tail.", "The rest of the states lies in shells that aren't named, such as most elements' outer s, or in no orbital, as between the atoms. Most metals' empty p shells aren't projected on, so their neighbours' counts and shares take in part of that weight.", "The remaining notes are on the crystal's structure and ground state.", "r²SCAN puts the magnetic metals Cr, Fe and Co too low in energy beside many of their compounds, so one that has been made can seem unstable, most of all where that element is among its competing phases.", "r²SCAN can give a metal moments that are too large, or that the real one lacks, and can choose the wrong order."], "values": {"filled_shells": {"Fe 3d": {"electrons_per_atom": 6.8, "centre_eV": -2.7, "lower_mark_eV": -4.7, "upper_mark_eV": -1.0}, "Al 3p": {"electrons_per_atom": 2.6, "centre_eV": -4.07, "lower_mark_eV": -7.8, "upper_mark_eV": -1.1}}, "states_at_the_fermi_level_per_eV_per_atom": 0.48, "mean_states_per_eV_per_atom_in_ranges_from_the_fermi_level": {"−1.5 to 0 eV": 0.7, "−0.3 to 0 eV": 0.46, "0 to 0.3 eV": 0.52, "0 to 1.5 eV": 0.61}, "shares_at_the_fermi_level_percent": {"Fe 3d": 74, "Al 3p": 13, "the rest": 13}, "states_at_the_fermi_level_per_eV_per_atom_of_its_element": {"Fe 3d": 0.54, "Al 3p": 0.19}}, "structure": {"cell": {"a": 9.232, "b": 3.084, "c": 5.557, "beta": 108.35}, "sites": [["Fe", "4i", 0.0089, 0, 0.243], ["Fe", "4i", 0.338, 0, 0.9267], ["Al", "4i", 0.3386, 0, 0.4011]], "relaxed_in": "r²SCAN", "starting_structure": "a calculated one from the Alexandria database"}, "ground_state": {"method": "r²SCAN", "program": "our DFT code", "energy_above_hull_meV_per_atom": 52, "magnetic_order": "ferromagnetic"}, "notes_on_the_results": {"notes": ["Within 1.5 eV of the Fermi level the density of states, per eV and atom and averaged over about 0.1 eV, is highest (1.20) at the lower end of that range. Within 1.5 eV of the Fermi level it is lowest (0.45) at −0.30 eV.", "The remaining notes are on the crystal's structure and ground state.", "The crystal lies 52 meV per atom above another structure of this formula, one from Alexandria in space group P-3m1."]}, "run_times": {"this_property": ["Our DFT code, r²SCAN single point with density of states (6 atoms, 1,008 k-points, 6,877-point k-mesh for the density of states, spin-polarised): 47 s on 16 vCPUs (AMD EPYC)."]}}